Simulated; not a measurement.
{"molecule": "Ti(SH)2", "what": "How bis(sulfanyl)titanium ionises, takes up an electron and breaks into ions, in the gas", "formula": "H2S2Ti", "ligands": {"SH": "sulfanyl"}, "about": "Each species is calculated as one molecule in vacuum, in its lowest form found. Molecules are chosen to fill series, and some have never been made.", "series": ["The ions of M(SH)2, in the gas", "The ions of TiX2, in the gas", "The ions of Ti(SH)ₙ, in the gas", "Ions by the loss of SH from M(SH)2, in the gas", "Ions by the loss of X from TiX2, in the gas", "Ions by the loss of SH from Ti(SH)ₙ, in the gas"], "method": {"program": "PySCF 2.15.1, with density fitting. Our own code converges most of its orbitals, by direct minimisation, moves the atoms, and does some of its sums in a faster order.", "structures": "Relaxed in ωB97X-D3(BJ) and def2-TZVP (def2-SVP on C and H past 12 atoms), with core potentials beyond Kr, and with diffuse s and p functions for an anion. Differences of its forces gave the harmonic vibrations. Hirshfeld's charges and spins rest on spherical, spin-restricted Hartree–Fock atoms in their ground configurations, with fractional fillings.", "search": "A neutral's shapes, conformers and spins were searched with the learned potential OrbMol-v2, and then with DFT. Each ion was relaxed in its likely spins, first in def2-SVP, from the neutral's structure, from forms that the potential proposed and, with up to 8 atoms, from stretched and bent ones. It's the lowest form that any start reached, even if its bonds changed. Other isomers weren't searched for, and may lie lower.", "energies": "Differences of single points on those structures, with all electrons and scalar relativity (X2C), in x2c-TZVPPall with diffuse s, p and d functions (on H, x2c-TZVPall with a diffuse s). Each electronic state is the lowest found in ωB97X-D3(BJ), and the other methods start from it. Open shells are unrestricted, and so is a singlet where that was found to lower it. The main method is ωB97M-V, whose VV10 term is added after convergence, and B2GP-PLYP is a double hybrid. Each species has the spin that is lowest in ωB97M-V, unless all three other functionals put another lower. PBE0, and r²SCAN more so, tend to spread a hole or an extra electron too widely, which makes such ions too stable. An anion counts only if it holds its electron, in ωB97M-V and at its own structure, since the energy of one that doesn't depends on the basis.", "CCSD(T)": "On BHandHLYP's determinant of the same state, in x2c-QZVPPall with diffuse s to f functions (on H, x2c-TZVPPall with diffuse s and p). The empty orbitals are cut to the natural ones with fillings over about 10⁻⁴, and MP2 adds the rest. The valence is correlated, with the outer core of groups 1 to 12 and the filled d shell of groups 13 and 14. It isn't extrapolated to a complete basis.", "shared_terms": "Every method's value includes the same spin–orbit shift, from two-component X2C with Boettger's screening, in a split-valence basis, with 30% exact and 70% non-collinear Slater exchange, whose spin part is scaled where a transition metal's spin would otherwise change. In tests that scaling itself lowered a state by up to 0.14 eV (2% of an ionisation energy), and which states had it isn't recorded. The shift can also miss much of a degenerate level's lowering, which matters most in small radicals of heavy metals. Adiabatic values and thresholds are for 0 K, with the same unscaled zero-point energies. Vertical ones have none. An affinity is positive where the anion lies below the neutral.", "neutrals_whose_search_was_refined_in_PBE0-D3(BJ)_in_dft": ["SH"]}, "checks_against_measurements": ["On 24 measured vertical ionisation energies of transition metals' compounds (d⁰ and d¹⁰ halides and oxides, metallocenes and two carbonyls), ωB97M-V is off by a mean of 0.22 eV (2.3%), which passes the limit of 5% that was set beforehand, as do its trends. It had no case like this one, so this counts as unchecked.", "On 23 measured adiabatic ionisation energies of transition metals' compounds (small oxides, carbonyls, Cp compounds and three monofluorides), ωB97M-V is off by a mean of 0.22 eV (2.9%), which passes the limit of 5% that was set beforehand, as do its trends. It had no case like this one, so this counts as unchecked.", "On 36 measured adiabatic electron affinities of transition metals' compounds (mostly oxides and carbonyls, with only two halides), ωB97M-V is off by a mean of 0.20 eV (9.8%), which passes the limit of 12% that was set beforehand, as do its trends. It had no case like this one, so this counts as unchecked.", "On 14 measured vertical detachment energies (two thirds of them of metal halides' closed-shell anions), ωB97M-V is off by a mean of 0.13 eV (2.7%), but that is too few to judge. It gave no value for 1 more. Its mean signed error is -2.0%, and its largest is 0.22 eV. Its differences between related molecules are 17% off, and 5 of the 5 that are clearly not zero have the right sign. The other methods' mean errors are PBE0-D3(BJ) 11.1% on 14, r²SCAN-D4 15.0% on 14, B2GP-PLYP-D3(BJ) 5.4% on 14, CCSD(T) 1.2% on 14.", "On 16 measured thresholds of dissociative ionisation (of halomethanes, three hydrides and three carbonyls), ωB97M-V is off by a mean of 0.25 eV (2.1%), which passes the limit of 3% that was set beforehand, as do its trends. It had no case like this one, so this counts as unchecked.", "Vertical affinities and the other thresholds have no check of their own."], "check_of_the_search": "120 of these molecules, of up to 25 atoms, were drawn at random and calculated again from other starts, with twice the search. Of 63 main-group ones, 59 kept their ionisation energies and adiabatic affinity within 0.05 eV (about 0.5% of an ionisation energy), and in 1 a value changed by over 0.2 eV or only one search found the ion. Of 57 with a transition metal, 54 kept their ionisation energies and adiabatic affinity within 0.05 eV (about 0.5% of an ionisation energy), and in none a value changed by over 0.2 eV or only one search found the ion.", "check_in_a_second_code": "Psi4 1.11 repeated ωB97M-V's single points for 56 small molecules drawn at random, from its own first guess and with no search for the electronic state. Of 99 adiabatic ionisation energies and affinities, 88 agree within 0.02 eV (about 0.2% of an ionisation energy, or 1% of an affinity), and 9 differ by over 0.1 eV. In 8 of those Psi4's total energies are the higher, as they would be if it stopped in a higher state. The median difference is 0.3 meV. ", "doubts": ["Some of these results are doubtful; see the notes after them."], "ionisation": {"vertical_ionisation_energy": {"eV": {"ωB97M-V": 7.76, "PBE0-D3(BJ)": 7.68, "r²SCAN-D4": 7.58, "B2GP-PLYP-D3(BJ)": 7.65, "CCSD(T)": 7.72}, "agreement": "They agree on its sign, and span 0.18 eV (2% of ωB97M-V's).", "of_which_eV": {"spin–orbit": 0.0}}, "adiabatic_ionisation_energy": {"eV": {"ωB97M-V": 7.56, "PBE0-D3(BJ)": 7.47, "r²SCAN-D4": 7.37, "B2GP-PLYP-D3(BJ)": 7.43, "CCSD(T)": 7.48}, "agreement": "They agree on its sign, and span 0.19 eV (3% of ωB97M-V's).", "of_which_eV": {"zero-point": 0.02, "spin–orbit": 0.0}}, "the_ion's_relaxation_from_the_neutral's_structure_in_ωB97M-V_eV": -0.22, "the_orbital_that_is_emptied_in_ωB97M-V": {"percent_on": {"Ti 3d": 62, "Ti 4s": 29}, "rms_radius_Å": 1.5, "without_that_electron_it_is_a": "doublet"}}, "attachment": {"vertical_electron_affinity": {"eV": {"ωB97M-V": 1.19, "PBE0-D3(BJ)": 1.03, "r²SCAN-D4": 1.03, "B2GP-PLYP-D3(BJ)": 0.96, "CCSD(T)": 1.23}, "agreement": "They agree on its sign, and span 0.27 eV (23% of ωB97M-V's).", "of_which_eV": {"spin–orbit": 0.0}}, "adiabatic_electron_affinity": {"eV": {"ωB97M-V": 1.38, "PBE0-D3(BJ)": 1.15, "r²SCAN-D4": 1.16, "B2GP-PLYP-D3(BJ)": 1.18, "CCSD(T)": 1.42}, "agreement": "They agree on its sign, and span 0.27 eV (20% of ωB97M-V's).", "of_which_eV": {"zero-point": 0.02, "spin–orbit": 0.0}}, "anion's_vertical_detachment_energy": {"eV": {"ωB97M-V": 1.44, "PBE0-D3(BJ)": 1.23, "r²SCAN-D4": 1.25, "B2GP-PLYP-D3(BJ)": 1.24, "CCSD(T)": 1.46}, "agreement": "They agree on its sign, and span 0.23 eV (16% of ωB97M-V's).", "of_which_eV": {"spin–orbit": 0.0}}, "the_ion's_relaxation_from_the_neutral's_structure_in_ωB97M-V_eV": -0.17, "the_extra_electron's_orbital_in_the_relaxed_anion_in_ωB97M-V": {"percent_on": {"Ti 3d": 48, "Ti 4s": 42}, "rms_radius_Å": 2.0, "without_that_electron_it_is_a": "triplet"}}, "breaking": {"a_threshold_is": "The least energy that an electron has to bring, for two parts at rest in their lowest forms. An ion can appear later than that, since no barrier or rate of breaking is calculated, and attachment happens only at the molecule's resonances, which aren't calculated either. A negative threshold means that the step gives out energy. To break a bond into neutrals or an ion pair, an electron usually has to excite the molecule first, which can take several eV more than the energy given. Only the breaks that are listed were calculated, and another, such as one within a ligand or the loss of H2 or HX, may need less.", "breaks": [{"parts": [{"species": "Ti(SH)", "name": "(sulfanyl)titanium", "spins": {"Ti(SH)": "quartet", "Ti(SH)⁺": "triplet", "Ti(SH)⁻": "triplet"}, "in_ωB97M-V_eV": {"adiabatic ionisation energy": 6.6, "adiabatic electron affinity": 1.09}}, {"species": "SH", "name": "sulfanyl radical", "spins": {"SH": "doublet", "SH⁺": "triplet", "SH⁻": "singlet"}, "in_ωB97M-V_eV": {"adiabatic ionisation energy": 10.39, "adiabatic electron affinity": 2.27}}], "thresholds": [{"bond dissociation energy at 0 K": "Ti(SH)2 → Ti(SH) + SH", "eV": {"ωB97M-V": 3.74, "PBE0-D3(BJ)": 3.68, "r²SCAN-D4": 3.71, "B2GP-PLYP-D3(BJ)": 3.77, "CCSD(T)": 3.88}, "agreement": "They agree on its sign, and span 0.20 eV (5% of ωB97M-V's).", "of_which_eV": {"zero-point": -0.06, "spin–orbit": -0.03}}, {"dissociative ionisation": "e⁻ + Ti(SH)2 → Ti(SH)⁺ + SH + 2 e⁻", "eV": {"ωB97M-V": 10.34, "PBE0-D3(BJ)": 10.4, "r²SCAN-D4": 10.53, "B2GP-PLYP-D3(BJ)": 10.4, "CCSD(T)": 10.55}, "agreement": "They agree on its sign, and span 0.21 eV (2% of ωB97M-V's).", "of_which_eV": {"zero-point": -0.06, "spin–orbit": -0.03}, "dissociation_energy_of_Ti(SH)2⁺_into_these_in_ωB97M-V_eV": 2.78}, {"dissociative ionisation": "e⁻ + Ti(SH)2 → Ti(SH) + SH⁺ + 2 e⁻", "eV": {"ωB97M-V": 14.13, "PBE0-D3(BJ)": 14.04, "r²SCAN-D4": 14.08, "B2GP-PLYP-D3(BJ)": 14.06, "CCSD(T)": 14.22}, "agreement": "They agree on its sign, and span 0.18 eV (1% of ωB97M-V's).", "of_which_eV": {"zero-point": -0.07, "spin–orbit": 0.0}, "dissociation_energy_of_Ti(SH)2⁺_into_these_in_ωB97M-V_eV": 6.57}, {"dissociative attachment": "e⁻ + Ti(SH)2 → Ti(SH)⁻ + SH", "eV": {"ωB97M-V": 2.65, "PBE0-D3(BJ)": 2.78, "r²SCAN-D4": 2.9, "B2GP-PLYP-D3(BJ)": 2.72, "CCSD(T)": 2.65}, "agreement": "They agree on its sign, and span 0.25 eV (9% of ωB97M-V's).", "of_which_eV": {"zero-point": -0.07, "spin–orbit": -0.03}, "dissociation_energy_of_Ti(SH)2⁻_into_these_in_ωB97M-V_eV": 4.04}, {"dissociative attachment": "e⁻ + Ti(SH)2 → Ti(SH) + SH⁻", "eV": {"ωB97M-V": 1.48, "PBE0-D3(BJ)": 1.49, "r²SCAN-D4": 1.51, "B2GP-PLYP-D3(BJ)": 1.59, "CCSD(T)": 1.63}, "agreement": "They agree on its sign, and span 0.15 eV (10% of ωB97M-V's).", "of_which_eV": {"zero-point": -0.07, "spin–orbit": 0.0}, "dissociation_energy_of_Ti(SH)2⁻_into_these_in_ωB97M-V_eV": 2.86}, {"ion pair": "e⁻ + Ti(SH)2 → Ti(SH)⁺ + SH⁻ + e⁻", "eV": {"ωB97M-V": 8.08, "PBE0-D3(BJ)": 8.21, "r²SCAN-D4": 8.32, "B2GP-PLYP-D3(BJ)": 8.22, "CCSD(T)": 8.31}, "agreement": "They agree on its sign, and span 0.24 eV (3% of ωB97M-V's).", "of_which_eV": {"zero-point": -0.06, "spin–orbit": 0.0}}]}], "notes": ["In ωB97M-V the lowest dissociative ionisation here is e⁻ + Ti(SH)2 → Ti(SH)⁺ + SH + 2 e⁻, at 10.34 eV. It's the lowest in the other methods too.", "In ωB97M-V the lowest dissociative attachment here is e⁻ + Ti(SH)2 → Ti(SH) + SH⁻, at 1.48 eV. It's the lowest in the other methods too."]}, "structures": [{"species": "Ti(SH)2", "spin": "triplet", "⟨S²⟩_in_ωB97M-V": 2.01, "spins_relaxed": ["singlet", "triplet"], "electronic_energies_of_other_low_spins_over_this_one_eV": {"singlet": {"ωB97M-V": 0.35, "PBE0-D3(BJ)": 0.39, "r²SCAN-D4": 0.43, "B2GP-PLYP-D3(BJ)": 0.42, "note": "This is a mixture of spins (⟨S²⟩ is 1.00 in ωB97M-V), so the pure singlet's gap may differ much. It's probably about twice as large."}}, "starts_relaxed": {"by the learned potential": 66, "by DFT": 13}, "in_ωB97X-D3(BJ)": {"parts": [{"part": "Ti", "count": 1, "Hirshfeld_charge_e": 0.42, "Hirshfeld_spin": 1.95}, {"part": "SH", "count": 2, "distances_Å": {"Ti–S": 2.319}, "Hirshfeld_charge_e": -0.21, "Hirshfeld_spin": 0.03}], "angles_degrees": {"S–Ti–S": [139]}, "zero_point_energy_eV": 0.452, "harmonic_wavenumbers_cm⁻¹": "72 82 152 305 361 483 516 2661 2661", "atoms_Å": "Ti 0.000 0.000 0.000; S -0.721 -1.317 -1.767; H -1.708 -1.754 -0.954; S 1.673 1.539 0.460; H 1.144 1.647 1.699"}}, {"species": "Ti(SH)2⁺", "spin": "doublet", "⟨S²⟩_in_ωB97M-V": 0.76, "spins_relaxed": ["doublet", "quartet"], "starts_relaxed": {"by the learned potential": 26, "by DFT": 7}, "in_ωB97X-D3(BJ)": {"parts": [{"part": "Ti", "count": 1, "Hirshfeld_charge_e": 0.86, "Hirshfeld_spin": 1.06}, {"part": "SH", "count": 2, "distances_Å": {"Ti–S": 2.218}, "Hirshfeld_charge_e": 0.08, "Hirshfeld_spin": -0.03}], "angles_degrees": {"S–Ti–S": [116]}, "zero_point_energy_eV": 0.474, "harmonic_wavenumbers_cm⁻¹": "102 118 139 407 450 502 548 2688 2690", "atoms_Å": "Ti 0.000 0.000 0.000; S 0.139 -2.060 0.808; H 0.142 -1.590 2.073; S -0.040 1.642 1.488; H -0.128 2.641 0.585"}}, {"species": "Ti(SH)2⁻", "spin": "doublet", "⟨S²⟩_in_ωB97M-V": 0.77, "spins_relaxed": ["doublet", "quartet"], "electronic_energies_of_other_low_spins_over_this_one_eV": {"quartet": {"ωB97M-V": 0.25, "PBE0-D3(BJ)": -0.05, "r²SCAN-D4": -0.05, "B2GP-PLYP-D3(BJ)": 0.09}}, "starts_relaxed": {"by the learned potential": 44, "by DFT": 11}, "in_ωB97X-D3(BJ)": {"parts": [{"part": "Ti", "count": 1, "Hirshfeld_charge_e": -0.2, "Hirshfeld_spin": 1.02}, {"part": "SH", "count": 2, "distances_Å": {"Ti–S": 2.331}, "Hirshfeld_charge_e": -0.4, "Hirshfeld_spin": -0.01}], "angles_degrees": {"S–Ti–S": [167]}, "zero_point_energy_eV": 0.429, "harmonic_wavenumbers_cm⁻¹": "84 88 196 257 311 553 597 2413 2424", "atoms_Å": "Ti 0.000 0.000 0.000; S -2.257 -0.576 0.086; H -1.660 -1.018 1.244; S 2.127 0.784 -0.544; H 2.199 0.174 0.687"}}], "notes_on_the_results": {"doubts": ["The methods disagree on the spin of Ti(SH)2⁻: the quartet is lower in PBE0-D3(BJ) and r²SCAN-D4, by up to 0.05 eV. The relaxed Ti(SH)2⁻ is taken as the doublet in every method.", "In the reference determinant of B2GP-PLYP-D3(BJ), Ti(SH)2⁻ is a mixture of spins (⟨S²⟩ is 1.07, against 0.75 for a pure doublet), which makes B2GP-PLYP-D3(BJ) less sure.", "In the reference determinant of CCSD(T), Ti(SH)2⁻ at the neutral's structure is a mixture of spins (⟨S²⟩ is 1.17, against 0.75 for a pure doublet), which makes CCSD(T) and B2GP-PLYP-D3(BJ) less sure.", "The lowest state of Ti(SH)2 at the anion's structure differs from the anion's by more than one electron's orbital, so a spectrum's first strong band may be another's."]}, "run_times": ["search over shapes, conformers and spins, with the learned potential OrbMol-v2, 2 runs (3 to 5 atoms): 10 to 25 s each on 4 vCPUs (AMD EPYC).", "ωB97X-D3(BJ) relaxations of a neutral species, with its vibrations, and its single points in four functionals and with spin–orbit coupling, and its ions at that structure, its Hartree–Fock orbitals and its dipole in small fields, in PySCF, 3 runs (2 to 5 atoms): 40 to 1,271 s each on 4 vCPUs (AMD EPYC).", "CCSD(T) in a quadruple-zeta basis, in PySCF, 3 runs (5 atoms): 213 to 717 s each on 8 vCPUs (AMD EPYC, Intel Xeon).", "search over the ions' shapes, conformers and spins, with the learned potential OrbMol-v2, 2 runs (3 to 5 atoms): 16 to 31 s each on 4 vCPUs (AMD EPYC).", "ωB97X-D3(BJ) relaxations of a cation, with its vibrations, and its single points in four functionals and with spin–orbit coupling, in PySCF, 3 runs (2 to 5 atoms): 25 to 466 s each on 4 vCPUs (AMD EPYC, Intel Xeon).", "ωB97X-D3(BJ) relaxations of an anion, with its vibrations, and its single points in four functionals and with spin–orbit coupling, in PySCF, 3 runs (2 to 5 atoms): 28 to 989 s each on 4 vCPUs (AMD EPYC).", "CCSD(T) in a quadruple-zeta basis, in PySCF, 6 runs (2 to 3 atoms): 8 to 181 s each on 4 vCPUs (AMD EPYC, Intel Xeon)."]}